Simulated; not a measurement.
{"formula": "Sr2MgP2", "space_group": "Cmc2_1", "property": "Seebeck coefficient against doping and temperature", "of": {"carriers": "holes"}, "method": {"name": "Boltzmann equation at a constant relaxation time, on r²SCAN's bands with spin–orbit coupling and without rVV10", "program": "The DFT code and BoltzTraP2 26.3.1", "known_error": "In our only tests with gaps over 1 eV in r²SCAN, on three oxides and TiCoSb, whose gaps reach 2.2 eV, it fell short of all 14 measured coefficients, typically by a third. Our checks add no k-points between the lines that a note describes, so a value can occasionally be off by several times what they show, above all where many bands cross near an edge, as in a supercell."}, "notes": ["Each mass is that of one parabolic band with as many holes and the same conductivity or Seebeck coefficient.", "The values without an axis are for grains of all orientations side by side.", "While one sign of carrier conducts, the coefficient depends on how the relaxation time changes with energy, and not on its length. The second set of values has scattering in proportion to the density of states, which in doped crystals missed measurements by more, nearly always falling short, and sometimes had the wrong sign.", "Doping only moves the Fermi level in the static crystal's bands, which is crude at 10²¹ per cm³. Phonon drag and polarons are left out, and whether the crystal can be so doped or so heated isn't calculated.", "The remaining notes are on the crystal's structure and ground state.", "The gap in r²SCAN+rVV10 is typically 20 to 30% too narrow, by our tests."], "values": {"net_doping_per_cm3": [1e+18, 1e+19, 1e+20, 1e+21], "seebeck_coefficient_microvolt_per_K": {"300 K": [492, 298, 138, 64], "600 K": [626, 430, 247, 110], "900 K": [703, 505, 313, 146]}, "seebeck_coefficient_with_scattering_by_density_of_states_microvolt_per_K": {"300 K": [424, 230, 69, 23], "600 K": [528, 331, 148, 43], "900 K": [599, 402, 212, 69]}, "seebeck_coefficient_by_axis_microvolt_per_K": {"a": {"300 K": [483, 289, 131, 63], "600 K": [619, 422, 241, 113], "900 K": [701, 503, 312, 150]}, "b": {"300 K": [496, 301, 136, 64], "600 K": [625, 428, 245, 117], "900 K": [706, 509, 317, 155]}, "c": {"300 K": [514, 321, 158, 65], "600 K": [646, 449, 262, 100], "900 K": [705, 507, 312, 128]}}, "conductivity_over_relaxation_time_1e18_per_ohm_m_s": {"300 K": [0.029, 0.29, 2.5, 19], "600 K": [0.023, 0.23, 2.2, 18], "900 K": [0.019, 0.19, 1.9, 16]}, "conductivity_over_relaxation_time_by_axis_1e18_per_ohm_m_s": {"a": {"300 K": [0.052, 0.5, 4.2, 29], "600 K": [0.038, 0.38, 3.5, 27], "900 K": [0.031, 0.31, 3.0, 25]}, "b": {"300 K": [0.02, 0.19, 1.7, 12], "600 K": [0.016, 0.15, 1.5, 12], "900 K": [0.013, 0.13, 1.3, 11]}, "c": {"300 K": [0.016, 0.16, 1.6, 16], "600 K": [0.016, 0.16, 1.6, 14], "900 K": [0.014, 0.14, 1.4, 12]}}, "undoped_seebeck_coefficient_microvolt_per_K": {"900 K": -498}, "undoped_seebeck_coefficient_with_scattering_by_density_of_states_microvolt_per_K": {"900 K": -833}, "undoped_seebeck_coefficient_by_axis_microvolt_per_K": {"a": {"900 K": -585}, "b": {"900 K": -265}, "c": {"900 K": -413}}, "undoped_conductivity_over_relaxation_time_1e18_per_ohm_m_s": {"900 K": 0.00024}, "undoped_conductivity_over_relaxation_time_by_axis_1e18_per_ohm_m_s": {"a": {"900 K": 0.00046}, "b": {"900 K": 0.00012}, "c": {"900 K": 0.00015}}, "undoped_carriers_of_each_sign_per_cm3": {"900 K": 3100000000000000.0}, "fermi_level_below_the_valence_band_top_eV": {"300 K": [-0.08, -0.02, 0.06, 0.22], "600 K": [-0.24, -0.12, 0.01, 0.2], "900 K": [-0.42, -0.24, -0.06, 0.17]}, "conductivity_mass_in_electron_masses": {"300 K": [0.96, 0.98, 1.1, 1.5], "600 K": [1.2, 1.2, 1.3, 1.6], "900 K": [1.5, 1.5, 1.5, 1.8]}, "seebeck_mass_in_electron_masses": {"300 K": [0.99, 1.0, 1.2, 2.2], "600 K": [1.4, 1.4, 1.5, 2.0], "900 K": [1.7, 1.7, 1.7, 2.0]}, "highest_power_factor_over_relaxation_time_1e10_W_per_m_K2_s": {"300 K": 8.0, "600 K": 22, "900 K": 34}, "doping_at_that_power_factor_per_cm3": {"300 K": 7e+20, "600 K": 8e+20, "900 K": 9e+20}, "seebeck_coefficient_at_that_power_factor_microvolt_per_K": {"300 K": 74, "600 K": 123, "900 K": 151}, "with_a_coefficient_of_at_least_100_microvolt_per_K": {"highest_power_factor_over_relaxation_time_1e10_W_per_m_K2_s": {"300 K": 6.1}, "doping_at_that_power_factor_per_cm3": {"300 K": 3e+20}, "seebeck_coefficient_at_that_power_factor_microvolt_per_K": {"300 K": 101}}, "gap_of_these_bands_eV": 1.63}, "structure": {"cell": {"a": 4.321, "b": 16.373, "c": 7.532}, "sites": [["Sr", "4a", 0, 0.0386, 0], ["Sr", "4a", 0, 0.2038, 0.3342], ["Mg", "4a", 0, 0.4052, 0.1474], ["P", "4a", 0, 0.1706, 0.7289], ["P", "4a", 0, 0.4415, 0.7992]], "relaxed_in": "r²SCAN+rVV10", "starting_structure": "a calculated one, made by putting other elements into a structure from the Materials Project or the Crystallography Open Database and relaxing it with the learned potential PET-OMat"}, "ground_state": {"method": "r²SCAN+rVV10", "program": "dft", "energy_above_hull_meV_per_atom": 0, "magnetic_order": "none"}, "notes_on_the_results": {"notes": ["The bands have a gap of 1.63 eV, against a gap of 1.64 eV without spin–orbit coupling.", "Within 0.3 eV of their top, the valence bands have maxima at Γ (one valley), at Γ (one valley, 0.12 eV lower) and at Γ (one valley, 0.16 eV lower).", "The sums count the calculated bands' states within 1.2 eV of the band edges, with BoltzTraP2's limit on the Fermi function's argument (fd._FD_XMAX) set to 60. For the second set, our script finds the mean squared velocity at each energy in bins of 0.005 meV, on up to eight randomly shifted k-meshes.", "BoltzTraP2 interpolated the bands from 330 k-points that symmetry leaves distinct, and misses further points near the edges by about 1 meV. The crystal's lattice planes lie up to 8.2 Å apart, so each k-point near a band edge was put on a line of 16 across the zone, at right angles to those planes. As a check, the sums were repeated with lines of half as many, and with a Fourier series that is smoother from one line to the next, each time with other random shifts. That changes the given tables of Seebeck coefficients and conductivities by 1% or less, with a coefficient's size taken as at least 86 μV/K and at most 500.", "The undoped values hang on the gap, and the coefficient above all on the assumption that electrons and holes have the same relaxation time. At 900 K they hold only for a perfect crystal, since a real one's defects can outnumber so few carriers. At 300 and 600 K so few carriers cross the gap that they aren't given.", "The highest power factor is sought among the dopings of 10¹⁷ to 10²¹ per cm³ that give the coefficient the carriers' own sign, and leave the Fermi level within 0.5 eV of the gap. At 300 K its coefficient is under 100 μV/K in size, so the carriers' own conduction of heat would leave a poor thermoelectric."]}, "run_times": {"this_property": ["r²SCAN single point, 2 runs (10 atoms): 11 s (40 k-points) and 21 s (160 k-points) on 4 vCPUs (AMD EPYC).", "r²SCAN single point with band energies, 2 runs (10 atoms, 40 k-points): 14 s (bands at 8 k-points) and 22 s (bands at 66 k-points) on 4 vCPUs (AMD EPYC).", "r²SCAN+SOC single point with band energies, 3 runs (10 atoms, 40 k-points): from 15 s (bands at 37 k-points) to 29 s (bands at 90 k-points) on 16 vCPUs (AMD EPYC), summing to 62 s.", "r²SCAN+SOC single point with band energies (10 atoms, 40 k-points, bands at 178 k-points): 1.7 min on 16 vCPUs (Intel Xeon).", "BoltzTraP2, band interpolation and Boltzmann transport, 3 runs (10 atoms, 24 bands): from 21 s (330 irreducible k-points) to 24 s (222 irreducible k-points) on 4 vCPUs (AMD EPYC), summing to 67 s.", "BoltzTraP2, band interpolation and search for valleys (10 atoms, 24 bands, 158 irreducible k-points): 4 s on 4 vCPUs (AMD EPYC).", "Together these used 54 vCPU-minutes."]}}